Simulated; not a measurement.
{"series": "RhO(CH2CHCH2)*, on the clean faces of conductors", "what_changes": "the face", "about": "These values are gathered from the members' own records, and the series may have further members that aren't given here. A pair of members is compared in the methods that have both. The methods disagree on it if two put it in opposite orders, each by more than any stated margin, and it's otherwise too close to tell if one is within that margin. Signs are counted likewise. A percentage is null where the mean size is within the margin. Agreement between methods doesn't show that they're right.", "quantities": [{"quantity": "the energy of Rh(solid) + 3 CH4(g) + H2O(g) → RhO(CH2CHCH2)* + 4.5 H2(g), in eV", "methods_and_checks": ["Plane-wave PAW DFT. rev-vdW-DF2 made the structures and vibrations, from starts that learned potentials proposed, and r²SCAN+rVV10, optB88-vdW and RPBE are single points on those structures. optB88-vdW is close kin to rev-vdW-DF2, so their agreement shows little, and RPBE has no dispersion, so it binds large fragments too weakly. A star marks what is adsorbed. Each fragment is alone in its cell on a clean face, where a film that grows is crowded and rough. Energies are electronic, with no zero-point energy unless they say so. Against 9 binding energies of H, O and small molecules on Ru, Rh and Ir, derived from measurements, the mean absolute error was 0.33 eV (29% of the mean size) in rev-vdW-DF2, 0.49 (43%) in r²SCAN+rVV10, 0.33 (29%) in optB88-vdW and 0.29 (25%) in RPBE. In rev-vdW-DF2, all of them were too strong. RPBE's error is mostly that of NH₃ and two alkanes, which it binds too weakly or not at all. In rev-vdW-DF2, 7 differences between them of over 0.2 eV (0.61 on average) were 25% off, and 100% had the right sign. So rev-vdW-DF2 missed our pass mark (0.2 eV and 25%, with differences under 50% off and 85% right in sign). Trends between faces are barely tested. No measured case had a halogen, a precursor or a large ligand, or was on Mo or a compound. In all 26 whole reactions that were checked against tabulated enthalpies (of metal halides, carbonyls and RuO₄), all four methods put the way from the gaseous precursor to the film too far uphill, by a mean 1.6 to 1.9 eV a molecule (47% to 57% of the mean size). Their spread doesn't show this error, and how it's shared among the steps is unknown."], "members": [{"member": "Rh(100)", "rev-vdW-DF2": 2.69, "r²SCAN+rVV10": 2.69, "optB88-vdW": 2.65, "RPBE": 4.35}, {"member": "Rh(111)", "rev-vdW-DF2": 3.34, "r²SCAN+rVV10": 3.5, "optB88-vdW": 3.19, "RPBE": 4.49}, {"member": "Rh(211)", "rev-vdW-DF2": 1.99, "r²SCAN+rVV10": 2.0, "optB88-vdW": 2.02, "RPBE": 3.61}], "agreement": {"margin": 0.05, "all methods but RPBE": {"on_each_member's_sign": {"agree": 3, "disagree": 0}, "on_each_pair's_order": {"agree": 3, "disagree": 0}}, "all methods": {"on_each_member's_sign": {"agree": 3, "disagree": 0}, "on_each_pair's_order": {"agree": 3, "disagree": 0}}, "r²SCAN+rVV10 against rev-vdW-DF2": {"on_each_member's_sign": {"agree": 3, "disagree": 0}, "on_each_pair's_order": {"agree": 3, "disagree": 0}, "mean_difference": 0.0567, "mean_absolute_difference_as_percent_of_the_mean_size": 2.1, "mean_absolute_difference_in_changes_between_members_as_percent_of_their_mean_size": 11.9}, "optB88-vdW against rev-vdW-DF2": {"on_each_member's_sign": {"agree": 3, "disagree": 0}, "on_each_pair's_order": {"agree": 3, "disagree": 0}, "mean_difference": -0.0533, "mean_absolute_difference_as_percent_of_the_mean_size": 2.7, "mean_absolute_difference_in_changes_between_members_as_percent_of_their_mean_size": 13.3}, "RPBE against rev-vdW-DF2": {"on_each_member's_sign": {"agree": 3, "disagree": 0}, "on_each_pair's_order": {"agree": 3, "disagree": 0}, "mean_difference": 1.48, "mean_absolute_difference_as_percent_of_the_mean_size": 55.2, "mean_absolute_difference_in_changes_between_members_as_percent_of_their_mean_size": 37.8}}}]}